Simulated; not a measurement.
{"formula": "YIr2Si2", "space_group": "I4/mmm", "property": "orbital make-up of the electronic states", "method": {"name": "r²SCAN, with Löwdin's projections of the states", "program": "our DFT code", "known_error": "In our tests on 61 crystals, our DFT code and VASP agreed within 0.05 eV on a centre and 1 point on a share nine times in ten, but another choice of orbitals often changes a share by 10 to 60% of itself, and typically moves a centre by 0.1 eV, or by 0.3 for an early metal's d and 0.7 for a metal's p."}, "notes": ["Our DFT code projects the states on free atoms' orbitals, made orthogonal by Löwdin's method, and our own script averages over energy, so counts and shares are approximate.", "A shell's centre is the mean energy of the middle 80% of its filled states, over all its element's atoms, and its marks are the means around their 10% and 90% points. Its count includes its share of the bonds, so a formally empty shell has one too.", "Energies are from the Fermi level, and states are counted down to −12 eV, or −17 for Y 4d and Si 3p. A shell may have gaps between its marks, so its centre is a mean and needn't be a level. Weight in a distant band can pull a mark far out, and the centre too.", "Densities of states are of both spins, and are converged to about 5%, except beside narrow peaks and in dips. Those at the Fermi level are averaged over about 0.1 eV, so beside a steep edge they take in its tail.", "The rest of the states lies in shells that aren't named, such as most elements' outer s, or in no orbital, as between the atoms. Most metals' empty p shells aren't projected on, so their neighbours' counts and shares take in part of that weight.", "The d shell of Y is wide enough to take in part of the neighbours' states, so its weight in the filled states and at the Fermi level can be too high.", "These states are calculated without spin–orbit coupling, which would split Ir 5d."], "caution": "The crystal's structure or ground state is in some doubt; see the notes after the results.", "structure": {"cell": {"a": 4.061, "c": 9.935}, "sites": [["Y", "2a", 0, 0, 0], ["Ir", "4d", 0, 0.5, 0.25], ["Si", "4e", 0, 0, 0.3778]], "relaxed_in": "r²SCAN", "starting_structure": "a calculated one from the Materials Project"}, "values": {"filled_shells": {"Y 4d": {"electrons_per_atom": 2.1, "centre_eV": -3.24, "lower_mark_eV": -8.5, "upper_mark_eV": -0.5}, "Ir 5d": {"electrons_per_atom": 8.1, "centre_eV": -3.87, "lower_mark_eV": -6.5, "upper_mark_eV": -1.7}, "Si 3p": {"electrons_per_atom": 2.9, "centre_eV": -4.7, "lower_mark_eV": -7.7, "upper_mark_eV": -1.6}}, "states_at_the_fermi_level_per_eV_per_atom": 0.35, "mean_states_per_eV_per_atom_in_ranges_from_the_fermi_level": {"−1.5 to 0 eV": 0.38, "−0.3 to 0 eV": 0.29, "0 to 0.3 eV": 0.3, "0 to 1.5 eV": 0.45}, "shares_at_the_fermi_level_percent": {"Ir 5d": 33, "Y 4d": 32, "Si 3p": 21, "the rest": 13}, "states_at_the_fermi_level_per_eV_per_atom_of_its_element": {"Y 4d": 0.56, "Ir 5d": 0.29, "Si 3p": 0.19}}, "ground_state": {"method": "r²SCAN", "program": "our DFT code", "energy_above_hull_meV_per_atom": 0, "magnetic_order": "none"}, "notes_on_the_results": {"notes": ["Within 1.5 eV of the Fermi level the density of states, per eV and atom and averaged over about 0.1 eV, is highest (0.77) at +1.30 eV. Within 1.5 eV of the Fermi level it is lowest (0.26) at +0.25 eV.", "The remaining notes are on the crystal's structure and ground state.", "Learned potentials relaxed some other structures of this formula and put them higher, and DFT didn't calculate them, so one may still be lower."]}, "run_times": {"this_property": ["Our DFT code, r²SCAN single point with density of states (5 atoms, 10×10×10 k-mesh, 18×18×18 k-mesh for the density of states): 32 s on 4 vCPUs (Intel Xeon)."]}}